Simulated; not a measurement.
{"conductor": "IrAl (CsCl type)", "space_group": "Pm-3m (221)", "shape": "a free-standing (111) film with both faces ending in Al", "atoms_in_the_bare_cut's_repeat": "Al5Ir4", "nominal_thickness_nm_at_r²SCAN's_lattice": 0.78, "series": ["The (111) films of IrAl (CsCl type) with both faces ending in Al", "Conductors' bare films of about 0.7 nm in thickness"], "about": "The ballistic conductance counts the channels that are open along the current, with the atoms at rest. It's the most that this perfect periodic structure could pass, with ideal contacts, and isn't a resistivity: a real line conducts far less once it's longer than a mean free path, and roughness can scatter its surface's states most.", "method": "Plane-wave PAW DFT in VASP, in r²SCAN, PBEsol, RPBE and PBEsol+SOC, at 450 eV, with the datasets Al and Ir, about 15 Å of vacuum and no dipole correction. The structure is r²SCAN's, and in PBEsol and RPBE it's scaled evenly to that method's own bulk volume, without being relaxed again. PBEsol+SOC adds spin–orbit coupling to PBEsol's converged potential, without further self-consistency. The self-consistent run, which gives the work function, has a Gaussian smearing of 0.06 eV, and k-points that span 60 Å or more. In its fixed potential we took the bands and their slopes at 556 k-points in r²SCAN, on a mesh that is 3 times as fine near the Fermi level. Our own script then continued each level linearly across its cell of that mesh, found the chemical potential at 300 K, and averaged the number of open channels over the electrons' energies. The bulk's values are calculated likewise, along the same direction. The nominal thickness is that of a layer that holds the conductor's atoms at the bulk's mean volume for an atom. The excess energy is at 0 K, over as much of the bulk crystal as its atoms make, with the rest as Al metal. That is a lower bound, as the conductor may form a richer compound before it can stand beside that element. 1 fΩ m² is 10⁻¹⁵ Ω m², and one quantum is 77.5 µS.", "structure_found_by": "It's a flat cut through the crystal. It keeps r²SCAN's bulk lattice along its plane, in the shortest repeat. PBEsol relaxed all its atoms, both as cut and from a shaken start with no symmetry. The shaken one ended no lower, to within 5 meV, so r²SCAN then relaxed the other. Longer repeats and other packings weren't searched, so it needn't be the lowest form, and a real film might reconstruct or break up. r²SCAN's relaxation has 0.1 eV of smearing, and k-points that span 40 Å or more. With those it also tried a start with parallel moments and one with mixed signs. No moment of 0.1 μB stayed that lowers the cell by 3 meV, so the final runs start with no spin.", "tests": "Our sums gave free electrons' exact conductance within 1% in one, two and three dimensions, but they can miscount at a node or a small gap, usually upwards, unless the mesh there is very fine. Several metals' bulk conductances are within about 1% of those that a second code, our DFT code, gave by another method, and CoSi's and CuAl2's within 3%. A finer mesh moved most tested bulks' by at most about 1%. In seven films, of Cu, Ru, Mo, NiAl, MoP, CoSi and NbAs, a cutoff of 600 eV, 5 Å more vacuum, denser k-points or a finer mesh for the bands moved r²SCAN's conductance by at most 1.1%, its excess energy by 0.4% and its work function by 0.03 eV (0.7%). ", "lab_check": "The conductance hasn't been checked against measurements. The work functions missed our check, on 24 clean faces of ten elements, in films of 1.5 nm or more, against Derry, Kern and Worth's recommended values (as arXiv:1902.07811 quotes them). On average r²SCAN's were 0.28 eV (5.9%) off, PBEsol's 0.20 eV (4.2%) and RPBE's 0.41 eV (8.7%), mostly too low, where our mark was 5%. Their changes between faces were 38 to 43% off, against a mark of 35%, though about 89% had the right sign.", "results": {"r²SCAN": {"ballistic_conductance_along": {"[10-1]": {"in_quanta_of_2e2_over_h_per_nm_of_width": 6.45, "per_area_of_the_cross_section_per_fOhm_m2": 0.642, "the_bulk's_per_fOhm_m2": 0.306, "over_the_bulk's": 2.1, "quanta_with_the_chemical_potential_shifted_by_eV": {"-0.2": 6.79, "-0.1": 6.67, "+0.1": 6.07, "+0.2": 6.12}, "conductivity_over_the_bulk's_if_all_states_had_one_lifetime": 1.74}, "[1-21]": {"in_quanta_of_2e2_over_h_per_nm_of_width": 6.27, "per_area_of_the_cross_section_per_fOhm_m2": 0.625, "the_bulk's_per_fOhm_m2": 0.309, "over_the_bulk's": 2.02, "quanta_with_the_chemical_potential_shifted_by_eV": {"-0.2": 6.65, "-0.1": 6.54, "+0.1": 5.92, "+0.2": 6.04}, "conductivity_over_the_bulk's_if_all_states_had_one_lifetime": 1.74}}, "density_of_states_at_the_chemical_potential_per_eV_and_atom_of_the_conductor": 0.385, "the_bulk's_density_of_states": 0.181, "work_function_eV": 4.77, "excess_energy_eV_per_atom": 0.333, "excess_energy_per_nominal_surface_J_m2": 1.55}, "PBEsol": {"lengths_scaled_by": 0.9989, "ballistic_conductance_along": {"[10-1]": {"in_quanta_of_2e2_over_h_per_nm_of_width": 6.21, "per_area_of_the_cross_section_per_fOhm_m2": 0.62, "the_bulk's_per_fOhm_m2": 0.321, "over_the_bulk's": 1.93, "quanta_with_the_chemical_potential_shifted_by_eV": {"-0.2": 6.66, "-0.1": 6.45, "+0.1": 6.0, "+0.2": 6.11}, "conductivity_over_the_bulk's_if_all_states_had_one_lifetime": 1.58}, "[1-21]": {"in_quanta_of_2e2_over_h_per_nm_of_width": 6.09, "per_area_of_the_cross_section_per_fOhm_m2": 0.607, "the_bulk's_per_fOhm_m2": 0.326, "over_the_bulk's": 1.86, "quanta_with_the_chemical_potential_shifted_by_eV": {"-0.2": 6.53, "-0.1": 6.37, "+0.1": 5.88, "+0.2": 6.05}, "conductivity_over_the_bulk's_if_all_states_had_one_lifetime": 1.58}}, "density_of_states_at_the_chemical_potential_per_eV_and_atom_of_the_conductor": 0.392, "the_bulk's_density_of_states": 0.194, "work_function_eV": 4.71, "excess_energy_eV_per_atom": 0.344, "excess_energy_per_nominal_surface_J_m2": 1.6}, "RPBE": {"lengths_scaled_by": 1.0122, "ballistic_conductance_along": {"[10-1]": {"in_quanta_of_2e2_over_h_per_nm_of_width": 6.02, "per_area_of_the_cross_section_per_fOhm_m2": 0.593, "the_bulk's_per_fOhm_m2": 0.321, "over_the_bulk's": 1.85, "quanta_with_the_chemical_potential_shifted_by_eV": {"-0.2": 6.59, "-0.1": 6.27, "+0.1": 5.9, "+0.2": 6.02}, "conductivity_over_the_bulk's_if_all_states_had_one_lifetime": 1.53}, "[1-21]": {"in_quanta_of_2e2_over_h_per_nm_of_width": 5.91, "per_area_of_the_cross_section_per_fOhm_m2": 0.581, "the_bulk's_per_fOhm_m2": 0.326, "over_the_bulk's": 1.78, "quanta_with_the_chemical_potential_shifted_by_eV": {"-0.2": 6.47, "-0.1": 6.21, "+0.1": 5.77, "+0.2": 5.94}, "conductivity_over_the_bulk's_if_all_states_had_one_lifetime": 1.53}}, "density_of_states_at_the_chemical_potential_per_eV_and_atom_of_the_conductor": 0.392, "the_bulk's_density_of_states": 0.21, "work_function_eV": 4.55, "excess_energy_eV_per_atom": 0.278, "excess_energy_per_nominal_surface_J_m2": 1.26}, "PBEsol+SOC": {"lengths_scaled_by": 0.9989, "ballistic_conductance_along": {"[10-1]": {"in_quanta_of_2e2_over_h_per_nm_of_width": 5.42, "per_area_of_the_cross_section_per_fOhm_m2": 0.54, "the_bulk's_per_fOhm_m2": 0.307, "over_the_bulk's": 1.76, "quanta_with_the_chemical_potential_shifted_by_eV": {"-0.2": 5.1, "-0.1": 4.87, "+0.1": 5.67, "+0.2": 5.83}, "conductivity_over_the_bulk's_if_all_states_had_one_lifetime": 1.44}, "[1-21]": {"in_quanta_of_2e2_over_h_per_nm_of_width": 5.37, "per_area_of_the_cross_section_per_fOhm_m2": 0.536, "the_bulk's_per_fOhm_m2": 0.311, "over_the_bulk's": 1.73, "quanta_with_the_chemical_potential_shifted_by_eV": {"-0.2": 5.08, "-0.1": 4.88, "+0.1": 5.64, "+0.2": 5.86}, "conductivity_over_the_bulk's_if_all_states_had_one_lifetime": 1.44}}, "density_of_states_at_the_chemical_potential_per_eV_and_atom_of_the_conductor": 0.377, "the_bulk's_density_of_states": 0.198}}, "agreement_on_the_conductance_per_area": {"[10-1]": {"range_across_methods_as_percent_of_their_mean": 17, "it_is": "above the bulk's in every method"}, "[1-21]": {"range_across_methods_as_percent_of_their_mean": 15, "it_is": "above the bulk's in every method"}}, "inside_the_film": {"about": "In r²SCAN. The shares of the conductance along [10-1] weigh each state by its projections on the atoms' spheres, which favour d orbitals.", "layers": 9, "spacings_of_the_top_layers_in_the_bulk_and_here_A": [[0.864, 0.829], [0.864, 0.633], [0.864, 1.097]], "percent_of_the_conductance_by_layer_from_the_top": [["Al", 3.4], ["Ir", 23.5], ["Al", 1.9], ["Ir", 20.5], ["Al", 1.3], ["Ir", 20.5], ["Al", 1.9], ["Ir", 23.5], ["Al", 3.4]]}, "structure_in_r²SCAN": {"repeat_A": [[4.2342, 0.0, 0.0], [2.1171, 3.6669, 0.0]], "currents'_directions": {"[10-1]": [1.0, 0.0, 0.0], "[1-21]": [0.0, -1.0, 0.0]}, "atoms_A": [["Al", 2.117, 1.222, 7.607], ["Ir", 4.234, 2.445, 8.435], ["Al", 0.0, 0.0, 9.068], ["Ir", 2.117, 1.222, 10.165], ["Al", 4.234, 2.445, 10.95], ["Ir", 0.0, 0.0, 11.735], ["Al", 2.117, 1.222, 12.832], ["Ir", 4.234, 2.445, 13.465], ["Al", 0.0, 0.0, 14.293]]}, "run_times": ["r²SCAN relaxation of a bulk crystal, in VASP, 4 runs (1 to 2 atoms): 12 to 30 s each on 16 vCPUs (AMD EPYC, Intel Xeon).", "r²SCAN bands of a bulk crystal, in VASP (2 atoms): 259 s on 16 vCPUs (AMD EPYC).", "PBEsol relaxation of a bulk crystal, in VASP, 4 runs (1 to 2 atoms): 6 to 9 s each on 16 vCPUs (AMD EPYC, Intel Xeon).", "PBEsol bands of a bulk crystal, in VASP (2 atoms): 107 s on 16 vCPUs (AMD EPYC).", "RPBE relaxation of a bulk crystal, in VASP, 4 runs (1 to 2 atoms): 5 to 11 s each on 16 vCPUs (AMD EPYC, Intel Xeon).", "RPBE bands of a bulk crystal, in VASP (2 atoms): 81 s on 16 vCPUs (AMD EPYC).", "PBEsol bands with spin–orbit coupling of a bulk crystal, in VASP (2 atoms): 202 s on 16 vCPUs (Intel Xeon).", "PBEsol relaxation of a film, in VASP, 2 runs (9 atoms): 55 to 216 s each on 16 vCPUs (Intel Xeon).", "r²SCAN relaxation of a film, in VASP (9 atoms): 102 s on 16 vCPUs (AMD EPYC).", "r²SCAN single point of a film, in VASP, 2 runs (9 atoms): 232 to 945 s each on 16 vCPUs (Intel Xeon).", "r²SCAN bands of a film, in VASP (9 atoms): 2,358 s on 16 vCPUs (Intel Xeon).", "r²SCAN single point of a bulk crystal, in VASP, 2 runs (1 to 2 atoms): 20 to 76 s each on 16 vCPUs (AMD EPYC, Intel Xeon).", "PBEsol bands of a film, in VASP (9 atoms): 1,364 s on 16 vCPUs (Intel Xeon).", "PBEsol single point of a bulk crystal, in VASP, 2 runs (1 to 2 atoms): 5 to 42 s each on 16 vCPUs (AMD EPYC).", "RPBE bands of a film, in VASP (9 atoms): 984 s on 16 vCPUs (AMD EPYC).", "RPBE single point of a bulk crystal, in VASP, 2 runs (1 to 2 atoms): 23 to 37 s each on 16 vCPUs (AMD EPYC).", "PBEsol bands with spin–orbit coupling of a film, in VASP (9 atoms): 4,180 s on 16 vCPUs (Intel Xeon)."]}